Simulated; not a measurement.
{"formula": "InAlP2", "space_group": "I-42d", "property": "the gap's shift by zero-point motion and by warming, and its slope", "method": {"name": "the gap with temperature, starting from the crystal as relaxed in r²SCAN", "program": "VASP 6.6.1; our DFT code; the learned potential PET-OMAD; the learned potential PET-MAD", "settings": {"functional": "r2SCAN"}, "run_in": "r²SCAN", "by_quantity": ["band gap: r²SCAN's gap plus its shift to 300 K, by r²SCAN's harmonic phonons, and in part a learned potential's expansion of a structure that it relaxed and DFT didn't", "slope of the gap with temperature, zero-point shift of the gap: r²SCAN's harmonic phonons, and in part a learned potential's expansion of a structure that it relaxed and DFT didn't"], "in_general": "Second-order perturbation theory (Allen, Heine and Cardona, non-adiabatic) shifts the ground state's band edges by PBEsol's or r²SCAN's harmonic phonons, corrected for long polar waves. Thermal expansion comes from a learned potential, which relaxes the crystal itself, and its effect from the ground state's method. Anharmonicity, spin–orbit coupling and excitons are omitted. PBE's zero-point shifts mostly lie within 25% of measured ones (Miglio and others, 2020), and slopes are usually too gentle. A run that names no functional takes r²SCAN where the tool allows that for the crystal, and otherwise PBEsol. In our tests on 15 crystals, r²SCAN's zero-point shifts were 40% over measured ones at the median. PBEsol's shifts are ABINIT's or Quantum ESPRESSO 7.5's, with our own pseudopotentials. r²SCAN's are VASP's, from displaced supercells. Our scripts join the sums and work out α, the expansion, supercells' force constants and, outside ABINIT, the longest waves.", "caveats": ["The real crystal is zinc blende with In and Al at random. This is an ordered model of it, of the chalcopyrite type."]}, "caution": "Some of these results are doubtful; see the notes after them.", "values": {"zero-point_shift_of_the_gap_with_r²SCAN's_phonons_in_meV": -69, "shift_of_the_gap_at_300_K_from_the_static_crystal's_with_r²SCAN's_phonons_in_meV": -139, "change_of_the_gap_with_temperature_near_300_K_with_r²SCAN's_phonons_in_meV/K": -0.343, "change_of_the_gap_with_temperature_near_300_K_at_a_fixed_lattice_with_r²SCAN's_phonons_in_meV/K": -0.383, "zero-point_shift_of_the_gap_at_a_fixed_lattice_with_r²SCAN's_phonons_in_meV": -79, "shift_of_the_gap_at_300_K_at_a_fixed_lattice_with_r²SCAN's_phonons_in_meV": -156, "band_gap_at_300_K_with_r²SCAN's_phonons_in_eV": 1.86, "Fröhlich_coupling_α_of_the_more_strongly_coupled_carrier_with_r²SCAN's_phonons": 0.4}, "structure": {"cell": {"a": 5.691, "c": 11.327}, "sites": [["In", "4a", 0, 0, 0], ["Al", "4b", 0, 0, 0.5], ["P", "8d", 0.2773, 0.25, 0.125]], "relaxed_in": "r²SCAN", "starting_structure": "a calculated one from the Alexandria database"}, "notes_on_the_results": {"notes": ["The gap with temperature, by the non-adiabatic theory of Allen, Heine and Cardona in VASP, with r²SCAN's electrons and harmonic phonons in the ground state's own cell. Between the ground state's band edges this calculation has a gap of 2.00 eV.", "At a fixed lattice, zero-point motion moves the valence edge (at Γ) by +41 meV and the conduction edge (at Γ) by −38, and so the gap by −79. At 300 K these are +75, −81 and −156 meV.", "For comparison, the long-range field of polar phonons alone would bind a hole by 19 meV (α = 0.41, with ⟨√m⟩² = 0.66 electron masses), and an electron by 15 meV (α = 0.32, with ⟨√m⟩² = 0.39 electron masses). That is Fröhlich's αħω, with ε∞ = 8.4, ε₀ = 11.0 and a mean polar phonon of 46 meV. The Born charges and ε∞ are by perturbation theory in our DFT code, with r²SCAN.", "The phonons' mean energy is 32 meV. The atoms' root mean square displacements along one axis at 0 and 300 K are, in pm: Al 5.1 and 8.6; P 4.8 and 8.4; In 3.9 and 9.1.", "The thermal expansion is by the quasi-harmonic approximation to first order, in the learned potential PET-OMAD, on a structure that the potential relaxed and DFT didn't. Put on the ground state's own cell, it changes the volume by +0.46% at 0 K and +0.52% at 300 K, by which temperature it has changed a by +0.13% and c by +0.26%. In r²SCAN that moves the gap by +10 and +17 meV, with a slope of +0.040 meV/K near 300 K. A second learned potential, PET-MAD, gives its own expansion, likewise of a structure that it relaxed, by which the gap in r²SCAN moves by +7 and +8 meV, with a slope of +0.013 meV/K. Such potentials' expansions are typically 10 to 20% off measurement, and they often err on which axis expands more.", "In all, the gap lies −69 meV from the static crystal's at 0 K, and −139 meV at 300 K. Near 300 K it changes by −0.343 meV/K: −0.383 by vibrations and +0.040 by expansion. With r²SCAN's static gap of 2.00 eV, that leaves 1.86 eV at 300 K.", "The phonons were calculated in one supercell, of 64 atoms and with one wave vector for its electrons, and interpolated to a mesh of 18×18×18, with a correction for longer polar waves. Halving that mesh moves the shifts at 0 and 300 K by 4 and 1 meV, and the slope by 0.02 meV/K. The interpolation has the atoms' dipoles but not their quadrupoles, which overstates the piezoelectric coupling to sound, and can steepen the gap's fall by a few hundredths of a meV/K."], "on_the_method": {"caveats": ["A second learned potential, PET-MAD, gives its own expansion, likewise of a structure that it relaxed, by which the gap in r²SCAN moves by +7 and +8 meV, with a slope of +0.013 meV/K. Such potentials' expansions are typically 10 to 20% off measurement, and they often err on which axis expands more."]}}, "run_times": {"this_calculation": ["Our DFT code, r²SCAN single point, 8 runs (8 atoms): from 6 s (75 k-points) to 10 s (200 k-points) on 4 vCPUs (AMD EPYC), summing to 69 s.", "Our DFT code, r²SCAN DFPT permittivity and Born charges with their ground state (8 atoms, 75 k-points, 7×7×7 k-mesh for the density and further k-points of its own for the field's response): 58 s on 4 vCPUs (AMD EPYC).", "The learned potential PET-OMAD, relaxation, and quasi-harmonic phonons in supercells (8-atom unit cell): 2.6 min on 4 vCPUs (AMD EPYC).", "Our DFT code, r²SCAN single point with band energies, 10 runs (8 atoms, 75 k-points): from 7 s (bands at 5 k-points) to 10 s (bands at 37 k-points) on 4 vCPUs (AMD EPYC), summing to 88 s.", "The learned potential PET-MAD, relaxation, and quasi-harmonic phonons in supercells (8-atom unit cell): 3.6 min on 4 vCPUs (AMD EPYC)."]}}